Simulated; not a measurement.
{"formula": "Rb2AgGaF6", "space_group": "Fm-3m", "property": "phonon spectrum", "method": {"name": "harmonic phonons by finite displacements in r²SCAN", "program": "The DFT code for the forces and phonopy 4.13 for the interpolation, with our own scripts for the force constants and sums", "known_error": "In our tests of r²SCAN on insulators without moments, the highest optical frequency at Γ, without any longitudinal shift, was typically 1.3% from the measured one (91 crystals) and the entropy at 298 K 1.2% (62), with nine in ten within about 6 and 4%, but one soft polar mode was 30% too low."}, "notes": ["The force constants are from frozen waves at 6 distinct wavevectors, on a superlattice that is at least 17 Å across.", "The LO–TO splitting is from Born charges and ε∞ found by perturbation theory with r²SCAN.", "The sums over the modes are given whether or not the crystal survives to each temperature, and leave out anharmonicity and thermal expansion.", "An instability between the calculated wavevectors could be missed, as could a weak one to a uniform strain.", "The Debye temperature is that of a Debye spectrum with the same mean frequency, and can lie far from the usual one, which rests on the sound waves.", "The dispersion's lines are in the reciprocal axes of the conventional cell, and run from Γ up to the wave that doubles the primitive cell. A point with * is interpolated, which is least sure for the lowest branches, and can make a real mode imaginary. At ζ = 0 the longitudinal modes have their shift for that direction.", "The remaining notes are on the crystal's structure and ground state.", "r²SCAN puts Cu's and Ag's filled d levels too high, so such a compound's gap is typically 1 to 2 eV too narrow, and can close."], "values": {"has_imaginary_modes": false, "highest_frequency_cm-1": 545, "optical_frequencies_at_gamma_cm-1": [45, 45, 45, 80, 80, 80, 83, 83, 83, 119, 119, 119, 162, 162, 162, 254, 254, 254, 272, 272, 272, 349, 349, 477, 477, 477, 545], "frequencies_at_zone_boundary_cm-1": {"X": [50, 56, 56, 60, 60, 65, 71, 75, 75, 78, 78, 98, 127, 127, 137, 169, 169, 169, 245, 245, 269, 278, 278, 308, 348, 449, 476, 476, 479, 530], "L": [55, 56, 56, 60, 60, 72, 72, 74, 77, 95, 95, 104, 104, 114, 130, 160, 171, 171, 249, 249, 267, 272, 272, 303, 382, 382, 457, 457, 537, 541]}, "dispersion_cm-1": {"(ζ, 0, 0)": {"ζ = 0": [0, 0, 0, 45, 45, 45, 80, 80, 80, 83, 83, 89, 119, 119, 162, 162, 162, 166, 254, 254, 254, 272, 272, 302, 349, 349, 477, 477, 533, 545], "ζ = 1/2": [33, 33, 47, 59, 59, 69, 73, 77, 77, 80, 80, 102, 123, 123, 137, 165, 165, 166, 249, 249, 261, 275, 275, 303, 349, 392, 476, 476, 513, 541], "ζ = 1": [50, 56, 56, 60, 60, 65, 71, 75, 75, 78, 78, 98, 127, 127, 137, 169, 169, 169, 245, 245, 269, 278, 278, 308, 348, 449, 476, 476, 479, 530]}, "(ζ, ζ, 0)": {"ζ = 0": [0, 0, 0, 45, 45, 45, 80, 80, 80, 83, 83, 89, 119, 119, 162, 162, 162, 166, 254, 254, 254, 272, 272, 302, 349, 349, 477, 477, 533, 545], "ζ = 1/2": [46, 53, 57, 62, 62, 70, 74, 74, 78, 81, 91, 105, 106, 127, 129, 163, 167, 171, 249, 253, 254, 272, 287, 299, 376, 382, 457, 477, 525, 538], "ζ = 1": [50, 56, 56, 60, 60, 65, 71, 75, 75, 78, 78, 98, 127, 127, 137, 169, 169, 169, 245, 245, 269, 278, 278, 308, 348, 449, 476, 476, 479, 530]}, "(ζ, ζ, ζ)": {"ζ = 0": [0, 0, 0, 45, 45, 45, 80, 80, 80, 83, 83, 89, 119, 119, 162, 162, 162, 166, 254, 254, 254, 272, 272, 302, 349, 349, 477, 477, 533, 545], "ζ = 1/4*": [34, 34, 50, 55, 55, 62, 75, 77, 77, 88, 89, 89, 113, 113, 155, 161, 166, 166, 251, 251, 261, 272, 272, 302, 364, 364, 468, 468, 534, 544], "ζ = 1/2": [55, 56, 56, 60, 60, 72, 72, 74, 77, 95, 95, 104, 104, 114, 130, 160, 171, 171, 249, 249, 267, 272, 272, 303, 382, 382, 457, 457, 537, 541]}}, "density_of_states": {"bin_width_cm-1": 40, "percent_of_modes": [1, 31, 12, 6, 10, 0, 14, 6, 1, 4, 1, 7, 1, 5]}, "mean_frequency_cm-1": 203, "mean_frequency_by_element_cm-1": {"Rb": 76, "Ag": 98, "Ga": 260, "F": 253}, "debye_temperature_of_the_mean_frequency_K": 389, "widest_gap_cm-1": 74, "branch_groups": [{"branches": 18, "range_cm-1": [0, 171], "kinetic_energy_percent": {"F": 44, "Rb": 33, "Ag": 16}}, {"branches": 6, "range_cm-1": [245, 308], "kinetic_energy_percent": {"F": 78, "Ga": 21}}, {"branches": 2, "range_cm-1": [348, 449], "kinetic_energy_percent": {"F": 98}}, {"branches": 4, "range_cm-1": [457, 545], "kinetic_energy_percent": {"F": 83, "Ga": 16}}], "zero_point_energy_meV_per_atom": 37.7, "vibrational_free_energy_meV_per_atom": {"50 K": 37, "100 K": 32, "200 K": 11, "298 K": -19, "600 K": -155, "1000 K": -392}, "vibrational_entropy_J_per_K_mol_atoms": {"50 K": 5.4, "100 K": 13.5, "200 K": 25.6, "298 K": 34.2, "600 K": 50.6, "1000 K": 63.1}, "isochoric_heat_capacity_J_per_K_mol_atoms": {"50 K": 8.8, "100 K": 14.6, "200 K": 20.2, "298 K": 22.4, "600 K": 24.2, "1000 K": 24.7}, "isochoric_specific_heat_at_298_K_J_per_g_K": 0.484, "mean_on_site_force_constant_N_per_m": {"Rb": 32, "Ag": 71, "Ga": 369, "F": 98}, "rms_displacement_along_one_axis_at_298_K_Å": {"Rb": 0.139, "Ag": 0.109, "Ga": 0.096, "F": 0.176}, "rms_displacement_along_one_axis_at_0_K_Å": {"Rb": 0.053, "Ag": 0.043, "Ga": 0.04, "F": 0.078}}, "structure": {"cell": {"a": 8.604}, "sites": [["Rb", "8c", 0.25, 0.25, 0.25], ["Ag", "4a", 0, 0, 0], ["Ga", "4b", 0.5, 0.5, 0.5], ["F", "24e", 0.2794, 0, 0]], "relaxed_in": "r²SCAN", "starting_structure": "a calculated one from the Materials Project"}, "ground_state": {"method": "r²SCAN", "program": "dft", "energy_above_hull_meV_per_atom": 0, "magnetic_order": "none"}, "notes_on_the_results": {"notes": ["The optical frequencies at Γ are without the shift of the longitudinal modes, which takes none above the highest.", "The zone's boundary is listed only where a wave doubles the cell. The softest mode there has 100% of its kinetic energy on F, and moves the atoms mostly across the wavevector. F moves furthest."]}, "run_times": {"this_property": ["r²SCAN single point, 5 runs (10 atoms, 128 k-points): 9 to 25 s each on 4 vCPUs, summing to 1.7 min.", "r²SCAN single point, 20 runs: from 8 s (20 atoms, 64 k-points) to 28 s (40 atoms, 32 k-points) on 16 vCPUs (AMD EPYC), summing to 5.6 min.", "r²SCAN DFPT permittivity and Born charges with their ground state (10 atoms, 4×4×4 k-mesh, further k-points of its own for the field's response): 23 s on 4 vCPUs (Intel Xeon).", "phonopy, phonon spectrum and thermal properties from given force constants (10 atoms): 2 s on 4 vCPUs (AMD EPYC).", "phonopy, phonon density of states from given force constants (10 atoms): 2 s on 4 vCPUs (AMD EPYC).", "phonopy, phonon dispersion from given force constants (10 atoms): 2 s on 4 vCPUs (AMD EPYC).", "Together these used 98 vCPU-minutes."]}}